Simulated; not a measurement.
{"formula": "Ba6Pd2S", "space_group": "P2_1/c", "property": "electric field gradients and quadrupole couplings", "method": {"name": "r²SCAN", "program": "dft", "known_error": "In our tests on 74 crystals, 83 quadrupole couplings of various elements lay typically 10% from the measured ones, and within 25% four times in five, though small ones can be far off."}, "notes": ["The gradients are for atoms at rest. Vzz is the tensor's principal value of largest size. A coupling is the size of eQVzz/h, for the isotope's tabulated quadrupole moment Q (Stone, IAEA, INDC(NDS)-0833, 2021). A site's number counts its element's sites in the structure's order."], "caution": "Some of these results are doubtful; see the notes after them.", "values": {"sites": {"Ba1": {"Vzz_1e21_V_per_m2": 7.72, "asymmetry": 0.49, "isotope": "137Ba", "quadrupole_coupling_size_MHz": 44.1, "highest_NQR_line_MHz": 22.9}, "Ba2": {"Vzz_1e21_V_per_m2": -8.37, "asymmetry": 0.91, "isotope": "137Ba", "quadrupole_coupling_size_MHz": 47.8, "highest_NQR_line_MHz": 27.0}, "Ba3": {"Vzz_1e21_V_per_m2": -8.38, "asymmetry": 0.63, "isotope": "137Ba", "quadrupole_coupling_size_MHz": 47.8, "highest_NQR_line_MHz": 25.4}, "Pd": {"Vzz_1e21_V_per_m2": null}, "S": {"Vzz_1e21_V_per_m2": 1.59, "asymmetry": 0.12, "Vzz_axis": "towards a neighbouring Ba", "isotope": "33S", "quadrupole_coupling_size_MHz": 2.66, "highest_NQR_line_MHz": 1.33}}}, "structure": {"cell": {"a": 7.894, "b": 8.243, "c": 13.93, "beta": 120.03}, "sites": [["Ba", "4e", 0.0662, 0.083, 0.2328], ["Ba", "4e", 0.2811, 0.6872, 0.1021], ["Ba", "4e", 0.3861, 0.1819, 0.0589], ["Pd", "4e", 0.3286, 0.0966, 0.7961], ["S", "2a", 0, 0, 0]], "relaxed_in": "r²SCAN", "starting_structure": "a calculated one from the Alexandria database"}, "ground_state": {"method": "r²SCAN", "program": "dft", "energy_above_hull_meV_per_atom": 98, "magnetic_order": "none"}, "notes_on_the_results": {"notes": ["In 10²¹ V/m², Vzz comes out as −6.44 (asymmetry 0.36) at Pd. That isn't given as a value, since it's what is left of large parts that cancel, on which our codes have disagreed.", "Among the atoms of S, Vzz lies along 2 different directions.", "By Löwdin's projections, S's p orbital along the axis of Vzz holds 1.60 electrons, and the two across it 1.62 each on average. These counts move charge from anions to cations, so they compare only between sites with like neighbours, and to about 0.03 electron. In our tests an imbalance of under 0.2 electron followed the gradient poorly.", "At Ba1, Ba2 and Ba3, a coarser mesh of k-points may change the gradient by up to a quarter, or by 0.04 × 10²¹ V/m² where it is small.", "Where the asymmetry is near 1, Vzz's sign and axis say little."]}, "run_times": {"this_property": ["r²SCAN single point with electric field gradients, 2 runs (18 atoms): 38 s (120 k-points) and 56 s (240 k-points) on 16 vCPUs (Intel Xeon).", "r²SCAN single point (18 atoms, 120 k-points): 63 s on 16 vCPUs (Intel Xeon).", "Together these used 42 vCPU-minutes."]}}